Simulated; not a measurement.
{"formula": "NiMn2O6", "space_group": "P-31m", "property": "electric field gradients and quadrupole couplings", "method": {"name": "r²SCAN+U (U = 2.4 eV on Ni and 1.7 eV on Mn)", "program": "our DFT code", "known_error": "In our tests on 74 crystals, none a known magnet or with a U, 83 quadrupole couplings lay typically 10% from the measured ones, but small ones can be far off, and in four salts with nearly degenerate d orbitals Fe's Mössbauer splittings were mostly 1.6 to 3 times too large."}, "notes": ["The gradients are for atoms at rest. Vzz is the tensor's principal value of largest size. A coupling is the size of eQVzz/h, for the isotope's tabulated quadrupole moment Q (Stone, IAEA, INDC(NDS)-0833, 2021).", "The gradient at Ni is less sure than the known error says. In our repeats of gradients over 0.3 × 10²¹ V/m² that passed our other checks, our DFT code's and VASP's sizes differed by over a quarter at 17 of 48 sites of Ni and 12 of 44 of Ir, against 4% of all others.", "The gradients are those of the magnetic state, whose order, uneven filling of the orbitals or slight distortion can give a site a gradient or an asymmetry that the structure's symmetry forbids. Where it makes a site's atoms differ, the largest is given. An NQR line leaves out the hyperfine field of that order, which would split it.", "The remaining notes are on the crystal's structure and ground state.", "r²SCAN+U can choose the wrong magnetic order, or give one to a crystal that really has none."], "caution": "Some of these results are doubtful; see the notes after them.", "values": {"sites": {"Ni": {"Vzz_1e21_V_per_m2": -0.16, "asymmetry": 0.0, "isotope": "61Ni", "quadrupole_coupling_size_MHz": 0.626, "highest_NQR_line_MHz": 0.313}, "Mn": {"Vzz_1e21_V_per_m2": 1.7, "asymmetry": 0.0, "Vzz_axis": "along c", "isotope": "55Mn", "quadrupole_coupling_size_MHz": 13.6, "highest_NQR_line_MHz": 4.07}, "O": {"Vzz_1e21_V_per_m2": -2.56, "asymmetry": 0.59, "isotope": "17O", "quadrupole_coupling_size_MHz": 1.58, "highest_NQR_line_MHz": 0.448}}}, "structure": {"cell": {"a": 4.875, "c": 4.136}, "sites": [["Ni", "1a", 0, 0, 0], ["Mn", "2d", "1/3", "2/3", 0.5], ["O", "6k", 0.3525, 0, 0.257]], "relaxed_in": "r²SCAN+U (U = 2.4 eV on Ni and 1.7 eV on Mn)", "starting_structure": "a calculated one from the Open Quantum Materials Database"}, "ground_state": {"method": "r²SCAN+U", "program": "our DFT code", "energy_above_hull_meV_per_atom": 139, "magnetic_order": "ferrimagnetic"}, "notes_on_the_results": {"notes": ["By Löwdin's projections, Mn's d orbitals hold 4.97 electrons, and dxy + dx²−y² − (dxz + dyz)/2 − dz² is +0.01, with z along the axis of Vzz. These counts move charge from anions to cations, so they compare only between sites with like neighbours, and to about 0.03 electron. A positive imbalance makes Vzz more positive, but uneven p orbitals, which aren't counted, often outweigh it.", "At Ni and O, a coarser mesh of k-points may change the gradient by up to a quarter, or by 0.04 × 10²¹ V/m² where it is small.", "The remaining notes are on the crystal's structure and ground state.", "Another structure of this formula, one from the Materials Project in space group Cmce, lies 8 meV per atom below the crystal.", "The Ni and Mn ions lie on a symmetry axis and, by a rough count from the net moment, may have their d level partly filled, and no run started from a Jahn–Teller distortion that alternates from ion to ion. So r²SCAN+U could have missed a gap that needs such a distortion, or an order of the orbitals or charges.", "The electrons with a U may settle in several states, and this is the lowest that a search found in this cell.", "The crystal comes out as a metal with its U, which suits insulators: a U favours moments, and an order of charges or orbitals that would open a gap can be missed."]}, "run_times": {"this_property": ["Our DFT code, r²SCAN+U single point with electric field gradients, 2 runs (9 atoms, spin-polarised): 34 s (2,535 k-points) and 53 s (5,780 k-points) on 16 vCPUs (AMD EPYC).", "Our DFT code, r²SCAN+U single point (9 atoms, 1,200 k-points, spin-polarised): 16 s on 16 vCPUs (AMD EPYC).", "Together these used 27 vCPU-minutes."]}}